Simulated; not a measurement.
{"formula": "CrO(PO4)", "space_group": "P4/n", "property": "magnetic ground state among collinear orders", "method": {"name": "r²SCAN+U+rVV10 (U = 1 eV on Cr)", "program": "dft", "known_error": "On oxides and halides with a U in our tests, it told rightly whether a magnet has a net moment or is an antiferromagnet in 158 of 184, missed measured ordered moments by 0.3 μB on average, and gave an order to 10 of 11 that really have none. Its competing phases and elements may have used any of our builds. Put on one zero, their energies agreed within 0.13 meV per atom in nine of ten, but about one magnetic run in fifty ended in another state."}, "notes": ["The moments are spins alone, and a site's is that within a sphere whose radius is about 0.4 of its atom's shortest bond.", "A label such as O1 counts that element's sites, in the structure's order.", "In our tests on oxides, the gap in r²SCAN with a U missed measured ones by 0.5 eV on average, and was about as often too wide as too narrow."], "caution": "Some of these results are doubtful; see the notes after them.", "values": {"magnetic_order": "ferromagnetic", "kind_of_order_is_decided_in_this_method": true, "net_moment_μB_per_formula_unit": 1.0, "magnetisation_T": 0.15, "site_moments_μB": {"Cr": 0.83, "O1": -0.18}, "list_of_orders": [{"order": "parallel spins", "energy_meV_per_magnetic_atom": 0}, {"order": "spins opposed in half of the Cr–Cr pairs at 4.44 Å and 1/4 at 4.51 Å", "energy_meV_per_magnetic_atom": 1.2}, {"order": "spins opposed in all of the Cr–Cr pairs at 4.44 Å and none at 4.51 Å", "energy_meV_per_magnetic_atom": 1.3}, {"order": "spins opposed in all of the Cr–Cr pairs at 4.44 Å and all at 4.51 Å", "energy_meV_per_magnetic_atom": 1.5}]}, "structure": {"origin_choice": 2, "cell": {"a": 5.863, "c": 4.436}, "sites": [["Cr", "2c", 0.25, 0.25, 0.3004], ["P", "2a", 0.25, 0.75, 0], ["O", "2c", 0.25, 0.25, 0.6479], ["O", "8g", 0.0499, 0.6801, 0.798]], "relaxed_in": "r²SCAN+U+rVV10 (U = 1 eV on Cr)", "starting_structure": "a calculated one from the Materials Project"}, "ground_state": {"method": "r²SCAN+U+rVV10", "program": "dft", "energy_above_hull_meV_per_atom": 37}, "notes_on_the_results": {"notes": ["By their coarse meshes of k-points, the list's energies can be several meV off.", "Only estimates put some other structures of this formula higher, so one may still be lower. They rest partly on a stored DFT result in the DFT code's r²SCAN+U, shifted by a fit to the scale of the DFT code's r²SCAN+U+rVV10, and partly on a structure that a learned potential relaxed, and DFT didn't.", "This is the lowest state found from 15 collinear starts. The list's distances and energies, per Cr, are from rougher runs with fewer k-points, on the structure relaxed from parallel spins. With the two compared states relaxed and with the full k-points, the best other state of short period (spins opposed in all of the pairs at 4.44 Å and none at 4.51 Å) lies 1.3 meV per Cr higher. An order that turns over less often, as with two layers up and two down, or unevenly, as with one spin in four, lies closer to parallel spins, at +1.2 meV per Cr with the full k-points, but isn't counted as the best other state. The list leaves out further states, from +2.2 up.", "The electrons with a U may settle in several states, and this is the lowest that a search found in this cell."]}}